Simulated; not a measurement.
{"formula": "ZnVO(AsO4)", "space_group": "Pnma", "property": "effective masses", "method": {"name": "r²SCAN without spin–orbit coupling or phonons, as the bare bands' conductivity masses, averaged over each edge's carriers at 300 K", "program": "The DFT code and BoltzTraP2 26.3.1"}, "notes": ["A carrier's mass is the harmonic mean over directions.", "The distance to the next band is the least at one k-point, among the states within 0.1 eV of the edge.", "The moments are held in their order, which a real crystal may have lost at 300 K. Another order, even of nearly the same energy, can halve or double a heavy mass.", "Values are capped at 50 mₑ. A heavier mass is only rough, and the interpolation's noise can make it far too light.", "Coordinates of k are in the reciprocal axes of the conventional cell.", "The remaining notes are on the crystal's structure and ground state.", "r²SCAN can choose the wrong magnetic order, or give one to a crystal that really has none."], "caution": "Some of these results are doubtful; see the notes after them.", "values": {"electron_mass_mₑ": 16, "electron_masses_by_direction_mₑ": {"along b": 5.8, "along a": "over 50", "along c": "over 50"}, "electron_density_of_states_mass_mₑ": 17, "effective_density_of_conduction_states_at_300_K_per_cm3": 1.8e+21, "conduction_bottom_at": "Γ", "distance_to_the_next_conduction_band_of_its_spin_eV": 0.0, "hole_mass_mₑ": 5.0, "hole_masses_by_direction_mₑ": {"along b": 1.8, "along c": 49, "along a": "over 50"}, "hole_density_of_states_mass_mₑ": 11, "effective_density_of_valence_states_at_300_K_per_cm3": 9.6e+20, "valence_top_at": "near k = (0, 0.5, 0.34)", "distance_to_the_next_valence_band_of_its_spin_eV": 0.0}, "structure": {"cell": {"a": 8.63, "b": 5.935, "c": 8.049}, "sites": [["Zn", "4c", 0.1714, 0.25, 0.3331], ["V", "4a", 0, 0, 0], ["As", "4c", 0.2028, 0.25, 0.711], ["O", "4c", 0.0815, 0.25, 0.1229], ["O", "4c", 0.0815, 0.25, 0.5502], ["O", "4c", 0.3887, 0.25, 0.6369], ["O", "8d", 0.1808, 0.0193, 0.8355]], "relaxed_in": "r²SCAN", "starting_structure": "a calculated one from the Materials Project"}, "ground_state": {"method": "r²SCAN", "program": "dft", "energy_above_hull_meV_per_atom": 79, "magnetic_order": "antiferromagnetic"}, "notes_on_the_results": {"notes": ["Electrons, whose edge lies at Γ: 5.76 mₑ along b, 180 along a and 190 along c, with a harmonic mean of 16.3. Their density-of-states mass, with all bands and valleys, is 17.0 mₑ. At the edge's own wavevector, the next band of its spin lies 0.03 eV higher. Among the states within 0.1 eV of the edge, that vertical distance falls to zero.", "Holes, whose edge lies at a point near k = (0, 0.5, 0.34): 1.78 mₑ along b, 49.1 along c and 52 along a, with a harmonic mean of 4.99. Their density-of-states mass, with all bands and valleys, is 11.4 mₑ. At the edge's own wavevector, the next band of its spin lies 0.02 eV lower. Among the states within 0.1 eV of the edge, that vertical distance falls to zero.", "HSE06 puts the valence top at zone-boundary point k = (0, 0.5, 0), so the holes' masses may differ from these.", "The gap of these bands, 1.03 eV, is well under HSE06's, 3.11, but HSE06 can overstate the gaps of such compounds, so either may be the nearer.", "The remaining notes are on the crystal's structure and ground state.", "The crystal's relaxation began in space group P2_12_12_1 with 32 atoms in the primitive cell, and ended within 0.03 Å of the higher symmetry of space group Pnma.", "Without a U, the gap in r²SCAN of a compound with moments on an open d shell can be several times too narrow."], "on_the_method": {"known_error": "We have no test on magnets or on bands as narrow as its electrons' and holes', whose masses depend strongly on the functional, and whose real carriers often hop as small polarons."}}, "run_times": {"this_property": ["r²SCAN single point with band energies, 5 runs (32 atoms, 128 k-points, spin-polarised): from 75 s (bands at 46 k-points) to 2.6 min (bands at 320 k-points) on 16 vCPUs (AMD EPYC), summing to 9.6 min.", "BoltzTraP2, band interpolation and Boltzmann transport (32 atoms, 10 bands, 543 irreducible k-points): 5 s on 4 vCPUs (Intel Xeon).", "Together these used 2.6 vCPU-hours."]}}